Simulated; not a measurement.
{"formula": "MgPdAu", "space_group": "Cm", "property": "orbital make-up of the electronic states", "method": {"name": "r²SCAN, with Löwdin's projections of the states", "program": "our DFT code", "known_error": "In our tests on 61 crystals, our DFT code and VASP agreed within 0.05 eV on a centre and 1 point on a share nine times in ten, but another choice of orbitals often changes a share by 10 to 60% of itself, and typically moves a centre by 0.1 eV, or by 0.3 for an early metal's d and 0.7 for a metal's p."}, "notes": ["Our DFT code projects the states on free atoms' orbitals, made orthogonal by Löwdin's method, and our own script averages over energy, so counts and shares are approximate.", "A shell's centre is the mean energy of the middle 80% of its filled states, over all its element's atoms, and its marks are the means around their 10% and 90% points. Its count includes its share of the bonds, so a formally empty shell has one too.", "Energies are from the Fermi level, and states are counted down to −12 eV. A shell may have gaps between its marks, so its centre is a mean and needn't be a level. Weight in a distant band can pull a mark far out, and the centre too.", "Densities of states are of both spins, and are converged to about 5%, except beside narrow peaks and in dips. Those at the Fermi level are averaged over about 0.1 eV, so beside a steep edge they take in its tail.", "These states are calculated without spin–orbit coupling, which would split Au 5d."], "caution": "Some of these results are doubtful; see the notes after them.", "structure": {"cell": {"a": 8.778, "b": 4.089, "c": 5.621, "beta": 104.65}, "sites": [["Mg", "2a", 0, 0, 0], ["Mg", "2a", 0.3107, 0, 0.6356], ["Pd", "2a", 0.3282, 0, 0.1324], ["Pd", "2a", 0.6549, 0, 0.8137], ["Au", "2a", 0.6566, 0, 0.3095], ["Au", "2a", 0.984, 0, 0.4967]], "relaxed_in": "r²SCAN", "starting_structure": "a calculated one from the Open Quantum Materials Database"}, "values": {"filled_shells": {"Pd 4d": {"electrons_per_atom": 9.6, "centre_eV": -2.8, "lower_mark_eV": -4.9, "upper_mark_eV": -1.6}, "Au 5d": {"electrons_per_atom": 9.8, "centre_eV": -4.87, "lower_mark_eV": -6.2, "upper_mark_eV": -2.7}}, "states_at_the_fermi_level_per_eV_per_atom": 0.23, "mean_states_per_eV_per_atom_in_ranges_from_the_fermi_level": {"−1.5 to 0 eV": 0.35, "−0.3 to 0 eV": 0.24, "0 to 0.3 eV": 0.24, "0 to 1.5 eV": 0.29}, "shares_at_the_fermi_level_percent": {"Pd 4d": 19, "Au 5d": 7, "the rest": 74}, "states_at_the_fermi_level_per_eV_per_atom_of_its_element": {"Pd 4d": 0.13, "Au 5d": 0.052}}, "ground_state": {"method": "r²SCAN", "program": "our DFT code", "energy_above_hull_meV_per_atom": 13, "magnetic_order": "none"}, "notes_on_the_results": {"notes": ["Within 1.5 eV of the Fermi level the density of states, per eV and atom and averaged over about 0.1 eV, is highest (0.71) at the lower end of that range. Within 1.5 eV of the Fermi level it is lowest (0.23) at the Fermi level.", "The rest of the states lies in shells that aren't named, such as most elements' outer s, or in no orbital, as between the atoms. At the Fermi level it is so large that the named shells are a poor description. Most metals' empty p shells aren't projected on, so their neighbours' counts and shares take in part of that weight."]}, "run_times": {"this_property": ["Our DFT code, r²SCAN single point with density of states (6 atoms, 700 k-points, 3,888-point k-mesh for the density of states): 67 s on 16 vCPUs (Intel Xeon)."]}}